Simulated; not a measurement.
{"formula": "NaCl", "space_group": "Fm-3m", "property": "the gap in a hybrid whose share of exact exchange follows the crystal's screening", "method": {"name": "a dielectric-dependent hybrid, starting from the crystal as relaxed in r²SCAN", "program": "dft", "run_in": "DD-r²SCANH", "in_general": "DD-r²SCANH is r²SCAN with a share 1/ε∞ of exact exchange at every range. Elements beyond Ni bring spin–orbit coupling, except beside some lanthanides. Zero-point motion, narrowing wide gaps by up to 1 eV, is omitted. Allowing for both, over 39 solids (Riemelmoser et al., 2026, Nat. Commun. 17, 8323) its mean error was 0.1 eV for gaps under 4.5 eV and 0.4 above. HSE06 rivals it only below 2 eV. The DFT code gives the permittivity and the levels, and our own scripts find the band edges among them.", "caveats": ["This hybrid has no fitted number, but its authors chose r²SCAN as its base by agreement with measured band gaps, and this crystal may have been among those compared."]}, "notes": ["The DFT code calculated the crystal as relaxed in r²SCAN, with no atom moved, in the dielectric-dependent hybrid DD-r²SCANH, which here is r²SCAN with 41.4% exact exchange at every range.", "That share is the inverse of the electronic permittivity, which by perturbation theory in r²SCAN is 2.41."], "structure": {"cell": {"a": 5.606}, "sites": [["Na", "4a", 0, 0, 0], ["Cl", "4b", 0.5, 0.5, 0.5]], "relaxed_in": "r²SCAN", "starting_structure": "a measured one from the Crystallography Open Database"}, "values": {"band_gap_by_DD-r²SCANH_in_eV": 8.9, "excess_of_the_least_direct_gap_over_the_band_gap_by_DD-r²SCANH_in_eV": 0, "electronic_permittivity_by_r²SCAN": 2.41}, "notes_on_the_results": {"notes": ["Band gap in DD-r²SCANH, without spin–orbit coupling: 8.90 eV, direct, at Γ."]}, "run_times": {"this_calculation": ["r²SCAN DFPT permittivity and Born charges with their ground state (2 atoms, 6×6×6 k-mesh): 7 s on 4 vCPUs (Intel Xeon).", "r²SCAN-based global hybrid single point with band energies (2 atoms, 5×5×5 k-mesh, bands at 1 k-point): 5 s on 16 vCPUs (AMD EPYC).", "Together these used 1.8 vCPU-minutes."]}}